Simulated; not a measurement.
{"formula": "Sr3GeSe4", "space_group": "Pmm2", "property": "Raman spectrum", "method": {"name": "harmonic modes at Γ, from force constants by displacements in r²SCAN+rVV10, and Born charges and Raman tensors by perturbation theory in r²SCAN, with Placzek's formula for a powder's areas at 532 nm and 300 K, off resonance", "program": "The DFT code, with our own scripts for the modes, their symmetries and their areas", "known_error": "In our tests on 40 insulators, half of 110 measured Raman lines were met within 1.4%, and nine in ten within 7%; the line of largest area was the one that is measured strongest in 8 of 10 crystals (whose spectra we took from memory), and no efficiency was set against a measured one."}, "notes": ["Strongest means of largest area. Widths aren't calculated, and a narrow line may stand taller.", "Only a few kinds of bond are examined in naming a mode's motion, so it may also stretch others.", "Stability away from Γ wasn't calculated.", "The remaining notes are on the crystal's structure and ground state.", "The gap in r²SCAN+rVV10 is typically 20 to 30% too narrow, by our tests."], "caution": "Some of these results are doubtful; see the notes after them.", "values": {"lines_allowed_by_symmetry": 21, "strongest_line_cm-1": 59, "strongest_line_percent_of_area": 38, "strongest_line_efficiency_1e-9_per_cm_per_sr": 8100, "total_efficiency_1e-9_per_cm_per_sr": 21000, "lines": [{"frequency_cm-1": 30, "symmetry": "B2", "area_percent_of_strongest": null, "kinetic_energy_and_motion": "Ge 62%, Se 37%; stretches Ge–Se"}, {"frequency_cm-1": 44, "symmetry": "B2", "area_percent_of_strongest": null, "kinetic_energy_and_motion": "Sr 54%, Se 46%"}, {"frequency_cm-1": 44, "symmetry": "B1", "area_percent_of_strongest": null, "kinetic_energy_and_motion": "Se 78%, Sr 15%"}, {"frequency_cm-1": 45, "symmetry": "A1", "area_percent_of_strongest": null, "kinetic_energy_and_motion": "Se 56%, Ge 28%, Sr 16%"}, {"frequency_cm-1": 45, "symmetry": "A2", "area_percent_of_strongest": null, "kinetic_energy_and_motion": "Sr 55%, Se 45%"}, {"frequency_cm-1": 59, "symmetry": "B1", "area_percent_of_strongest": 100, "kinetic_energy_and_motion": "Se 51%, Sr 33%, Ge 16%"}, {"frequency_cm-1": 63, "symmetry": "B1", "area_percent_of_strongest": 85, "kinetic_energy_and_motion": "Ge 66%, Sr 19%; stretches Ge–Se"}, {"frequency_cm-1": 63, "symmetry": "A1", "area_percent_of_strongest": 12, "kinetic_energy_and_motion": "Sr 52%, Se 47%"}, {"frequency_cm-1": 101, "symmetry": "B2", "area_percent_of_strongest": 16, "kinetic_energy_and_motion": "Se 47%, Sr 45%"}, {"frequency_cm-1": 112, "symmetry": "A1", "area_percent_of_strongest": 2, "kinetic_energy_and_motion": "Se 63%, Sr 37%"}, {"frequency_cm-1": 118, "symmetry": "B2", "area_percent_of_strongest": 3, "kinetic_energy_and_motion": "Sr 61%, Se 33%"}, {"frequency_cm-1": 153, "symmetry": "B2", "area_percent_of_strongest": "<1", "kinetic_energy_and_motion": "Se 65%, Sr 27%"}, {"frequency_cm-1": 153, "symmetry": "B1", "area_percent_of_strongest": "<1", "kinetic_energy_and_motion": "Se 53%, Sr 47%"}, {"frequency_cm-1": 156, "symmetry": "A2", "area_percent_of_strongest": "<1", "kinetic_energy_and_motion": "Se 55%, Sr 45%"}, {"frequency_cm-1": 156, "symmetry": "A1", "area_percent_of_strongest": 2, "kinetic_energy_and_motion": "Se 54%, Sr 46%"}, {"frequency_cm-1": 157, "symmetry": "B1", "area_percent_of_strongest": "<1", "kinetic_energy_and_motion": "Se 55%, Sr 45%"}, {"frequency_cm-1": 157, "symmetry": "B2", "area_percent_of_strongest": "<1", "kinetic_energy_and_motion": "Se 55%, Sr 45%"}, {"frequency_cm-1": 157, "symmetry": "A1", "area_percent_of_strongest": 2, "kinetic_energy_and_motion": "Sr 60%, Se 36%"}, {"frequency_cm-1": 159, "symmetry": "A1", "area_percent_of_strongest": 4, "kinetic_energy_and_motion": "Se 52%, Sr 44%"}, {"frequency_cm-1": 167, "symmetry": "A1", "area_percent_of_strongest": 30, "kinetic_energy_and_motion": "Ge 52%, Se 44%; stretches Ge–Se"}, {"frequency_cm-1": 186, "symmetry": "B2", "area_percent_of_strongest": 2, "kinetic_energy_and_motion": "Se 68%, Sr 26%"}], "optical_modes_by_where_symmetry_allows_them": {"Raman": "2A2", "Raman and infrared": "7A1 + 5B1 + 7B2"}, "mean_electronic_permittivity": 6.66}, "structure": {"cell": {"a": 4.287, "b": 12.236, "c": 4.424}, "sites": [["Sr", "1a", 0, 0, 0], ["Sr", "2h", 0.5, 0.2553, 0.4967], ["Ge", "1b", 0, 0.5, 0.0299], ["Se", "1c", 0.5, 0, 0.4996], ["Se", "1d", 0.5, 0.5, 0.3894], ["Se", "2g", 0, 0.2581, 0.9977]], "relaxed_in": "r²SCAN+rVV10", "starting_structure": "a calculated one from the Open Quantum Materials Database"}, "ground_state": {"method": "r²SCAN+rVV10", "program": "dft", "energy_above_hull_meV_per_atom": 69, "magnetic_order": "none"}, "notes_on_the_results": {"notes": ["Its lines under 50 cm⁻¹ aren't counted among the strongest, in the shares or in the efficiencies. They lie close to the laser's own line, and their areas go nearly as the inverse square of an unsure frequency. As calculated, and in percent of the strongest line above 50 cm⁻¹, those areas are 75 at 30, 18 at 44, 76 at 44, 8 at 45 and 2 at 45 cm⁻¹.", "The line at 63 cm⁻¹ is 85% as strong as the strongest, so a small error could make them change places.", "In the vibration at 59 cm⁻¹, with the largest move of an atom taken as 0.1 Å, the first-order changes of length include −0.15 to +0.15 Å for Ge–Se (2.67 to 2.96 Å long, and changing most at 2.67).", "For the three strongest lines above 50 cm⁻¹, the sites with at least 15% of the kinetic energy are: Sr1 (21%), Se1 (20%), Se2 (19%) and Ge (16%) in the B1 line at 59 cm⁻¹; Ge (66%) and Sr2 (16%) in the B1 line at 63 cm⁻¹; Ge (52%) and Se2 (35%) in the A1 line at 167 cm⁻¹. An element's sites are numbered in the structure's order.", "With a least direct gap of only 1.44 eV in r²SCAN+rVV10, the Raman strengths are rough, and in our test a gap of 1.2 eV gave ZnO the wrong strongest line. They grow fast as a gap narrows, so any error in the gap shows in them, and a laser of 2.33 eV that is near the real gap, or above it, gives other strengths, by resonance.", "Polar modes are given at their transverse frequencies, with only the Raman area that is scattered within about 15 cm⁻¹ of those. Their longitudinal and oblique waves scatter at other frequencies, up to 209 cm⁻¹, and are left out of the lines, the total and the shares.", "The remaining notes are on the crystal's structure and ground state.", "The crystal's relaxation began in space group Pm with 8 atoms in the primitive cell, and ended within 0.03 Å of the higher symmetry of space group Pmm2.", "Another structure of this formula, one from Alexandria in space group Pmn2_1, lies 19 meV per atom below the crystal."]}, "run_times": {"this_property": ["r²SCAN+rVV10 finite-difference Γ-point phonons with their ground state (8 atoms, 100 k-points): 4.5 min on 16 vCPUs (Intel Xeon).", "r²SCAN DFPT permittivity and Born charges with their ground state (8 atoms, 100 k-points, 528-point k-mesh for the density and further k-points of its own for the field's response): 3.0 min on 16 vCPUs (Intel Xeon).", "r²SCAN DFPT Raman tensors and χ⁽²⁾ with their ground state (8 atoms, 60 k-points, 1,536-point k-mesh for the density and further k-points of its own for the field's response): 27 min on 16 vCPUs (Intel Xeon).", "Together these used 9.2 vCPU-hours."]}}